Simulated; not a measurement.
{"formula": "Fe3RhIr", "space_group": "Cmcm", "property": "a calculation that gave no result", "of": {"calculation": "magnetocrystalline anisotropy", "settings": {"functional": "r2SCAN", "self-consistent": false}}, "method": {"name": "magnetocrystalline anisotropy, for the crystal as relaxed in r²SCAN", "program": "dft"}, "notes": ["The remaining notes are on the crystal's structure and ground state.", "r²SCAN puts the magnetic metals Cr, Fe and Co too low in energy beside many of their compounds, so one that has been made can seem unstable, most of all where that element is among its competing phases.", "The magnetic orders were compared without spin–orbit coupling, which is strong on Rh and Ir, and can change which is lowest.", "r²SCAN can give a metal moments that are too large, or that the real one lacks, and can choose the wrong order."], "structure": {"cell": {"a": 4.184, "b": 15.06, "c": 4.183}, "sites": [["Fe", "4c", 0, 0.0466, 0.25], ["Fe", "4c", 0, 0.25, 0.25], ["Fe", "4c", 0, 0.4532, 0.25], ["Rh", "4c", 0, 0.649, 0.25], ["Ir", "4c", 0, 0.8515, 0.25]], "relaxed_in": "r²SCAN", "starting_structure": "a calculated one from the Alexandria database"}, "ground_state": {"method": "r²SCAN", "program": "dft", "energy_above_hull_meV_per_atom": 19, "magnetic_order": "ferromagnetic"}, "notes_on_the_results": {"notes": ["The anisotropy is not settled, since the spins' response to spin–orbit coupling comes out unstable. An unstable response may be the method's fault, or the calculated collinear order may be no minimum.", "The remaining notes are on the crystal's structure and ground state.", "The crystal's relaxation began in space group P2_1/m with 10 atoms in the primitive cell, and ended within 0.03 Å of the higher symmetry of space group Cmcm."]}, "run_times": {"this_calculation": ["r²SCAN single point with force-theorem magnetic anisotropy (10 atoms, 324 k-points, spin-polarised): 58 s on 16 vCPUs (AMD EPYC).", "pymatgen, Ewald sums of magnetic dipoles: 1 s on 4 vCPUs (Intel Xeon).", "r²SCAN single point with force-theorem magnetic anisotropy, stopped by an error, 3 runs (10 atoms, 324 k-points, 2,592-point k-mesh for the non-self-consistent bands, spin-polarised): 9.4 to 13 min each on 16 vCPUs (AMD EPYC), summing to 34 min.", "Together these used 9.3 vCPU-hours."]}}